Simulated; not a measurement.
{"formula": "K8(H6TeO6)(P8O24)·2H2O", "space_group": "P-1", "property": "refractive index and optical absorption", "method": {"name": "r²SCAN by independent particles, moved to HSE06's gap, without excitons, local fields, phonons or spin–orbit coupling", "program": "dft", "known_error": "In our tests on 54 crystals with direct gaps over 1.2 eV, it missed the refractive index measured below the gap by 3% on average, while Abbe numbers were about a quarter too high, and absorption near the edge was often only half the measured."}, "notes": ["If p, d or f levels of Te form a band edge, spin–orbit coupling mixes them, which can brighten a weak or forbidden transition, though not one that parity forbids, and can shrink the spread between polarisations.", "The onsets share the error of HSE06's gap. In our tests on 19 crystals other than halides to which it gave over 6 eV, HSE06 missed the measured gap, mostly an edge of absorption, by 0.65 eV on average, and was usually too narrow.", "The remaining notes are on the crystal's structure and ground state.", "The gap in r²SCAN is typically 20 to 30% too narrow, by our tests."], "caution": "The crystal's structure or ground state is in some doubt; see the notes after the results.", "structure": {"cell": {"a": 7.539, "b": 10.64, "c": 11.283, "alpha": 66.97, "beta": 79.85, "gamma": 71.48}, "sites": [["K", "2i", 0.0778, 0.6179, 0.0218], ["K", "2i", 0.1594, 0.5871, 0.355], ["K", "2i", 0.2592, 0.1087, 0.5623], ["K", "2i", 0.3668, 0.0843, 0.151], ["H", "2i", 0.0496, 0.6597, 0.7096], ["H", "2i", 0.1501, 0.8903, 0.8366], ["H", "2i", 0.179, 0.1589, 0.84], ["H", "2i", 0.1597, 0.34, 0.2613], ["H", "2i", 0.3004, 0.8253, 0.0646], ["P", "2i", 0.2887, 0.805, 0.4669], ["P", "2i", 0.3721, 0.3202, 0.6713], ["P", "2i", 0.4313, 0.4209, 0.8652], ["P", "2i", 0.4353, 0.7191, 0.7207], ["Te", "1a", 0, 0, 0], ["O", "2i", 0.024, 0.9035, 0.8812], ["O", "2i", 0.0428, 0.1681, 0.8627], ["O", "2i", 0.0422, 0.3662, 0.2207], ["O", "2i", 0.1022, 0.8098, 0.4379], ["O", "2i", 0.2076, 0.3813, 0.5911], ["O", "2i", 0.264, 0.9308, 0.0254], ["O", "2i", 0.2956, 0.3657, 0.9697], ["O", "2i", 0.2944, 0.7315, 0.6222], ["O", "2i", 0.358, 0.9332, 0.4225], ["O", "2i", 0.3664, 0.8457, 0.76], ["O", "2i", 0.3631, 0.6478, 0.1223], ["O", "2i", 0.3666, 0.3195, 0.3299], ["O", "2i", 0.379, 0.4364, 0.7267], ["O", "2i", 0.3878, 0.5876, 0.8419], ["O", "2i", 0.3902, 0.1791, 0.7777], ["O", "2i", 0.4383, 0.6816, 0.4211]], "relaxed_in": "r²SCAN", "starting_structure": "a measured one from the Crystallography Open Database"}, "values": {"refractive_index_at_long_wavelengths": 1.52, "electronic_permittivity": 2.32, "refractive_index_at_589_nm": 1.53, "refractive_index_at_589_nm_by_polarisation": {"at 4° from c": 1.52, "nearly perpendicular to the ac plane": 1.53, "at 14° from a": 1.55}, "birefringence_at_long_wavelengths": 0.032, "birefringence_at_589_nm": 0.032, "abbe_number": 78, "onset_of_direct_absorption_at_1_per_μm_eV": 6.21, "onset_above_band_gap_eV": 0.19, "onset_of_direct_absorption_at_10_per_μm_eV": 7.27, "direct_absorption_at_589_nm_per_μm": 0, "efficiency_of_an_ideal_solar_cell_0.5_μm_thick_by_direct_absorption_percent": 0.0}, "ground_state": {"method": "r²SCAN", "program": "dft", "energy_above_hull_meV_per_atom": 26, "magnetic_order": "none"}, "notes_on_the_results": {"notes": ["Every transition is moved up by 1.22 eV, which makes the least direct gap 6.04 eV, as in HSE06. The band gap in HSE06 is 6.02 eV, and without phonons nothing is absorbed between the two.", "The transition across r²SCAN's least direct gap, at Γ, is weak: its Kane energy 2|p|²/m is 0.03 eV, as a mean over polarisations. That is summed over the 2 transitions within about 0.03 eV of the lowest. The first transition at that point whose mean Kane energy is 1 eV or more lies 2.90 eV higher.", "Some polarisation reaches 1 per μm at 6.11 eV, and each has done so by 6.42 eV. But they don't all reach it at once until 6.91 eV.", "Up to 13 eV, the mean ε₂, smoothed by 0.1 eV, has peaks of 0.38 at 7.2 eV and 2.8 at 11.3 eV.", "The remaining notes are on the crystal's structure and ground state.", "Learned potentials relaxed some other structures of this formula and put them higher, and DFT didn't calculate them, so one may still be lower."]}, "run_times": {"this_property": ["HSE06 single point with band energies (59 atoms, 8 k-points, bands at 4 k-points): 59 s on 32 vCPUs (AMD EPYC).", "r²SCAN single point with independent-particle optics (59 atoms, 24 k-points, 336 bands, k·p interpolation between the k-points): 98 s on 16 vCPUs (AMD EPYC).", "r²SCAN single point with independent-particle optics (59 atoms, 24 k-points, 1 k-point for the optics, 108 empty bands): 42 s on 16 vCPUs (AMD EPYC).", "Together these used 69 vCPU-minutes."]}}